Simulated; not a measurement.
{"formula": "MgNi2H3", "space_group": "Cmce", "property": "Seebeck coefficient against doping and temperature", "of": {"carriers": "electrons"}, "method": {"name": "Boltzmann equation at a constant relaxation time, on HSE06's bands with spin–orbit coupling, as our own script fitted them to its levels and r²SCAN's", "program": "The DFT code and BoltzTraP2 26.3.1", "known_error": "In our tests on five undoped semimetals at 300 K, it had the wrong sign in two, and missed the measured coefficients by 8 to 79 μV/K, while it gave another, Fe₂VAl, a false gap of about 1 eV. In later tests with the DFT code on ScAs and WSi₂, whose bands overlap by over 1 eV, it had the right signs, and missed their small coefficients by up to 7 μV/K. Our only test on a doped crystal whose bands overlap by over 0.1 eV in r²SCAN was Cu₃SbSe₄, which is really a semiconductor, and there it missed measured coefficients by up to 370 μV/K."}, "notes": ["Each mass is that of one parabolic band with as many electrons and the same conductivity or Seebeck coefficient. Those are of the electrons alone, and count the undoped crystal's own among them.", "The values without an axis are for grains of all orientations side by side.", "While one sign of carrier conducts, the coefficient depends on how the relaxation time changes with energy, and not on its length. The second set of values has scattering in proportion to the density of states, which in doped crystals missed measurements by more, nearly always falling short, and sometimes had the wrong sign. Among undoped semimetals it had the measured sign in CoSi, NbP, NbAs, TaAs and ScAs, but on r²SCAN's bands not in Fe₂VAl.", "Doping only moves the Fermi level in the static crystal's bands, which is crude at 10²¹ per cm³. Phonon drag and polarons are left out, and whether the crystal can be so doped or so heated isn't calculated."], "caution": "Some of these results are doubtful; see the notes after them.", "values": {"seebeck_coefficient_microvolt_per_K": null}, "structure": {"cell": {"a": 4.461, "b": 8.764, "c": 4.643}, "sites": [["Mg", "4a", 0, 0, 0], ["Ni", "8f", 0, 0.1847, 0.4483], ["H", "4b", 0.5, 0, 0], ["H", "8e", 0.25, 0.2878, 0.25]], "relaxed_in": "r²SCAN", "starting_structure": "a calculated one from the Open Quantum Materials Database"}, "ground_state": {"method": "r²SCAN", "program": "dft", "energy_above_hull_meV_per_atom": 0, "magnetic_order": "none"}, "notes_on_the_results": {"notes": ["The interpolation misses further points by about 23 meV and puts a band edge 56 meV beyond every calculated level, which is more than our check allows. So the figures are only a guide, and aren't counted as this crystal's values.", "The bands are r²SCAN's, corrected by a fit to HSE06's own levels at 78 k-points. Near the edges the fit misses a point that is left out of it by about 12 meV, on average.", "The bands have an overlap of 2.76 eV, against an overlap of 1.90 eV in r²SCAN with spin–orbit coupling. A narrow gap or an overlap can change much with the method, and these results with it. HSE06 was made self-consistent on a thin k-mesh, which can widen a narrow gap by about 0.05 eV.", "Within 0.3 eV of their bottom, the conduction bands have minima at a point near k = (0.54, 0, 0.5) (2 valleys). Here k is in the reciprocal axes of the conventional cell. Valleys with a barrier of under 15 meV between them count as one.", "BoltzTraP2 interpolated the bands from 602 k-points that symmetry leaves distinct, and misses further points in and around the overlap by about 23 meV.", "If the real crystal has a gap, even HSE06 may leave it too narrow or closed, since the structure was relaxed without one, which can move the bonds that set it.", "The undoped crystal's own electrons and holes change the coefficient by 10 μV/K or more up to 10²¹ per cm³ at 300 K, up to 10²¹ at 600 K and up to 10²¹ at 900 K, and the second set's often at heavier doping and lower temperature too. Those values, of which some even have their sign reversed, hang on the overlap, and on giving electrons and holes the same relaxation time.", "The undoped values hang on the overlap, and the coefficient above all on the assumption that electrons and holes have the same relaxation time. At 300, 600 and 900 K the two sets disagree even in its sign, so the bands alone don't settle it.", "No doping that was calculated gives the coefficient the carriers' own sign, so they have no power factor."]}, "run_times": {"this_property": ["r²SCAN+SOC single point with band energies, 8 runs (12 atoms, 640 k-points): from 20 s (bands at 14 k-points) to 32 s (bands at 126 k-points) on 16 vCPUs (Intel Xeon), summing to 3.5 min.", "Gaussian-process model of a hybrid's correction to the bands, 5 runs: 1 to 2 s each on 4 vCPUs (AMD EPYC), summing to 7 s.", "HSE06+SOC single point with band energies, 4 runs (12 atoms, 48 k-points, light settings): from 39 s (bands at 15 k-points) to 62 s (bands at 19 k-points) on 16 vCPUs (Intel Xeon), summing to 3.5 min.", "BoltzTraP2, band interpolation and Boltzmann transport (12 atoms, 18 bands, 602 irreducible k-points): 15 s on 4 vCPUs (AMD EPYC).", "BoltzTraP2, band interpolation and search for valleys (12 atoms, 18 bands, 602 irreducible k-points): 7 s on 4 vCPUs (AMD EPYC).", "Together these used 1.9 vCPU-hours."]}}